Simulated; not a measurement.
{"formula": "Zn2Ga", "space_group": "I4/mmm", "property": "plasma frequency and Fermi velocity", "method": {"name": "r²SCAN", "program": "The DFT code and BoltzTraP2 26.3.1", "known_error": "In our tests on 28 metals, its plasma frequencies missed the measured ones by 13% in the median and were mostly too high, most of all in the magnets Fe and FeSn, at 1.7 and 2.6 times the measured."}, "notes": ["BoltzTraP2 interpolated the bands from 380 irreducible k-points. The sums over the Fermi surface are at 300 K, without spin–orbit coupling. The plasma frequency is Drude's, unscreened. All electrons are taken to have one mean free path λ, which isn't calculated. Correlations that make electrons heavier are left out."], "structure": {"cell": {"a": 3.599, "c": 7.397}, "sites": [["Zn", "4e", 0, 0, 0.3342], ["Ga", "2a", 0, 0, 0]], "relaxed_in": "r²SCAN", "starting_structure": "a calculated one, made by putting other elements into a structure from the Materials Project or the Crystallography Open Database and relaxing it with the learned potential PET-OMat"}, "values": {"plasma_frequency_eV": 9.45, "rms_fermi_velocity_1e5_m_per_s": 15.7, "resistivity_times_mean_free_path_1e-16_ohm_m2": 9.0, "lowest_plasma_frequency_eV": 6.12, "highest_plasma_frequency_eV": 10.74, "resistivity_times_mean_free_path_along_best_axis_1e-16_ohm_m2": 7.03, "resistivity_times_mean_free_path_along_worst_axis_1e-16_ohm_m2": 20.5}, "ground_state": {"method": "r²SCAN", "program": "dft", "energy_above_hull_meV_per_atom": 59, "magnetic_order": "none"}, "notes_on_the_results": {"notes": ["The plasma frequency is 10.74 eV in the ab plane and 6.12 along c, with a root mean square of 9.45. On their own k-mesh, these sums have 0.22 states per eV and atom at the Fermi level.", "The resistivity times λ is 7.03 × 10⁻¹⁶ Ω m² in the ab plane and 20.5 along c, with a harmonic mean of 9.00."]}, "run_times": {"this_property": ["r²SCAN single point with band energies, 3 runs (3 atoms, 972 k-points): from 5 s (bands at 153 k-points) to 9 s (bands at 320 k-points) on 4 vCPUs (AMD EPYC), summing to 23 s.", "BoltzTraP2, band interpolation and Boltzmann transport, 2 runs (3 atoms, 5 bands): 9 s (153 irreducible k-points) and 9 s (380 irreducible k-points) on 4 vCPUs (Intel Xeon).", "Together these used 2.7 vCPU-minutes."]}}